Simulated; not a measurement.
{"property": "adsorption energy", "adsorbate": "OH", "adsorbate_name": "hydroxyl radical", "adsorbate_formula": "HO", "surface": "bare CoSi₂(111), ending in a Si–Co–Si trilayer", "series": ["Adsorption of OHx on bare CoSi₂(111), ending in a Si–Co–Si trilayer, changing the number of H", "Adsorption of the radicals CH3, NH2, OH and F on bare CoSi₂(111), ending in a Si–Co–Si trilayer, changing the element", "Adsorption of OH on bare silicides and aluminides, changing the compound"], "definition": "The energy of the slab with one adsorbate, less those of the relaxed clean slab and the free adsorbate, so that a negative one means binding. It has no zero-point, thermal or spin–orbit term.", "method": "Plane-wave PAW DFT, with a dipole correction and Gaussian smearing of 0.2 eV, extrapolated to none. r²SCAN+rVV10 relaxed the slabs at a cutoff of 570 eV with a shifted 3×3 mesh. rev-vdW-DF2, vdW-DF2 and RPBE each relaxed the lowest structure and its references again, with no search of its own (so a looser form may be lower in it) and with the slab scaled to its own lattice, at 510 eV (570 for vdW-DF2). The free adsorbate is in a box, at Γ with 0.01 eV of smearing. The DFT code's cutoffs are the middle of a smooth edge, and its single points have its search for lower electronic states. The slab's runs have no spin, and that with the adsorbate was tested for a magnetic state.", "slab": "The slab was cut from the bulk crystal, with 3 Si–Co–Si trilayers. The lowest is held at the bulk's places. Its cell has 54 Si and 27 Co, and one adsorbate on one side, which is 0.91 per nm².", "search": "The learned potential PET-MAD with D3 and another learned potential proposed poses from 208 starts and 24 further moves. DFT took a few steps in 10 trials, and went on to relax 3. The search was for the whole molecule, and didn't look for its reactions, whose products may lie much lower. Starts were put in contact, so a barrier may lie between the gas and a structure here.", "known_errors": "This sort of face wasn't checked against measurements. On others r²SCAN+rVV10 mostly bound small adsorbates too strongly, with mean errors of 23% for atoms, radicals and CO on bare metals, 31% for other molecules there and 41% on bare conducting compounds. Against the RPA on its own structures, on Cu, Ru, Mo and TiN, r²SCAN+rVV10 bound molecules more strongly by 0.42 eV on average (44%, in 38 cases), and atoms and radicals by 0.45 eV (12%, in 17). rev-vdW-DF2 did so by 21% and 13%. In 70 random cases, two searches that were at least as thorough as this one differed by over 0.05 eV in five (by up to 1.2 eV, or about 50%), and in a sixth only one of them found a minimum with the molecule whole. So a lower structure is missed in a few per cent or more. In 25 cases, 1.3 to 2 times the area moved the energy by 0.02 eV on average (1%), and 0.19 at most. On ten metallic faces two more held layers moved CO's and O's energies by 0.06 eV on average (2%), and by 0.13 at most.", "adsorption_energy_eV": {"r²SCAN+rVV10": -3.92, "rev-vdW-DF2": -3.86, "vdW-DF2": -3.37, "RPBE": -3.38}, "agreement": "The 4 functionals agree on the sign. They span 0.55 eV, or 14% of r²SCAN+rVV10's value.", "in_r²SCAN+rVV10": {"geometry": {"about": "A bond here is a distance within 0.4 Å of the sum of two covalent radii, or 0.3 Å with H.", "binding": "Its O is bonded to 1 Co and 1 Si of the surface.", "bonds_to_the_surface": {"adsorbate O to surface Si": {"ang": [1.71], "bond_index_ICOBI": [0.67]}, "adsorbate O to surface Co": {"ang": [2.13], "bond_index_ICOBI": [0.18]}}, "height_of_its_lowest_O_over_the_outermost_Si_ang": 1.27, "its_most_changed_bonds_free_and_adsorbed_ang": {"O–H": [[0.973, 0.968]]}, "largest_move_in_the_slab_but_for_H_ang": {"Co": 0.17}, "shortest_distance_to_its_periodic_images_ang": 10.43}, "parts_of_the_energy_eV": {"straining_the_slab": 0.18, "straining_the_adsorbate": 0.0, "joining_the_two_in_those_shapes": -4.1}, "rVV10's_term_within_the_whole_eV": -0.11, "bader_charges_e": {"net_on_the_adsorbate's_atoms": -0.77, "at_its_closest_bonds_before_and_after": {"surface Si": [0.41, 1.14], "adsorbate O": [-0.56, -1.37], "surface Co": [-1.02, -0.65]}}, "dipole_of_the_free_adsorbate_debye": 1.64, "work_function_clean_and_covered_eV": [5.33, 5.03], "d_band_centre_of_the_clean_site_from_the_fermi_level_eV": {"Co": -1.28}, "moments_muB": {"free_adsorbate": 1.0, "clean_slab": 0.0, "slab_with_the_adsorbate": 0.0, "of_which_on_the_adsorbate_by_hirshfeld": 0.0}, "vibrations": {"about": "Harmonic and unscaled. The slab is fixed but for atoms bonded to the adsorbate (unless 6.5 or more times as heavy as their partner), so some modes are partly the slab's. The zero-point change is with all of it fixed. The adsorbed list has only modes with over 12% of their kinetic energy on the adsorbate. Modes against the surface are rough, and those under 100 cm⁻¹ aren't listed.", "free_per_cm": [3716], "adsorbed_per_cm": [3723, 832, 740, 636, 297, 270, 202, 175, 168], "change_of_zero_point_energy_on_adsorption_eV": 0.15}, "other_relaxed_structures": [{"binding": "Its O is bonded to 1 Si of the surface.", "closest_bonds": ["adsorbate O to surface Si, 1.65 Å"], "energy_from_the_same_zero_eV": -3.83}], "structure": {"about": "In Å, from the slab's nearest atom, with z along the outward normal.", "cell_ang": [[11.259, 0.0, 0.0], [-5.629, 9.75, 0.0], [0.0, 0.0, 25.0]], "adsorbate": ["O -0.02 -1.10 1.30", "H 0.82 -1.18 1.78"], "nearest_atoms_of_the_slab": ["Si 0.00 0.00 0.00", "Co 0.01 -2.32 -0.44", "Si 1.94 -3.44 0.06", "Si -1.86 -1.21 -1.37", "Si -1.94 -3.43 0.05", "Si 1.87 -1.21 -1.39", "Co -1.86 0.97 -0.69", "Co 1.87 0.98 -0.68", "Si 3.75 -0.09 0.02", "Co 3.74 -2.27 -0.57"]}}, "as_the_other_functionals_relaxed_it": {"rev-vdW-DF2": {"lattice_longer_by_percent": 0.8, "bond_from_its_O_to_Si_ang": 1.73}, "vdW-DF2": {"lattice_longer_by_percent": 3.1, "binding": "Its O is bonded to 1 Si of the surface.", "bond_from_its_O_to_Si_ang": 1.73}, "RPBE": {"lattice_longer_by_percent": 1.6, "bond_from_its_O_to_Si_ang": 1.73}}, "orbital_levels_from_the_vacuum_eV": {"about": "An empty level within 1.2 eV of the vacuum is left out.", "r²SCAN+rVV10": {"free_adsorbate": {"highest_filled": -7.69, "lowest_empty": -5.34}}}, "runs_below": "They are those on the slab with its adsorbate, and any that ran out of memory. The references' had like inputs, and are left out with their warnings. The first steps were stopped after six on purpose, which the DFT code can call a failure.", "run_times": ["relaxations with a learned potential, and not DFT (83 atoms): 14 s on one shared H100.", "search for poses with the learned potential PET-MAD-S 1.6.0 and D3 (83 atoms): 746 s on 16 vCPUs (AMD EPYC).", "r²SCAN+rVV10 first steps from several poses in the DFT code, 3 runs (83 atoms): 945 to 2,921 s each on 8 vCPUs (Intel Xeon).", "r²SCAN+rVV10 relaxation, 2 runs (83 atoms): 302 to 570 s each on 8 vCPUs (Intel Xeon).", "r²SCAN+rVV10 forces at displaced structures, for vibrations, in the DFT code (83 atoms): 4,984 s on 8 vCPUs (Intel Xeon).", "r²SCAN+rVV10 single point (83 atoms): 1,602 s on 16 vCPUs (Intel Xeon).", "r²SCAN+rVV10 single point (83 atoms): 722 s on 8 vCPUs (Intel Xeon).", "rev-vdW-DF2 relaxation (83 atoms): 162 s on 8 vCPUs (AMD EPYC).", "rev-vdW-DF2 single point (83 atoms): 68 s on 8 vCPUs (AMD EPYC).", "vdW-DF2 relaxation (83 atoms): 208 s on 8 vCPUs (AMD EPYC).", "vdW-DF2 single point (83 atoms): 69 s on 8 vCPUs (AMD EPYC).", "RPBE relaxation (83 atoms): 541 s on 8 vCPUs (Intel Xeon).", "RPBE single point (83 atoms): 48 s on 8 vCPUs (AMD EPYC)."]}